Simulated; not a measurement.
{"formula": "Pb8Cd(BO3)6", "space_group": "R-3", "property": "relaxed structure and formation energy", "method": {"name": "r²SCAN", "program": "dft", "known_error": "On oxides and halides in our tests, it missed measured formation enthalpies by 0.07 eV per atom and volumes by 1% on average. Its competing phases and elements may have used any of our builds. Put on one zero, their energies agreed within 0.13 meV per atom in nine of ten, but about one magnetic run in fifty ended in another state."}, "notes": ["A learned potential took the relaxation's first steps, and DFT finished it. No distortion of lower symmetry was looked for, except any that an order of spins or orbitals brings, so the crystal may be unstable against one.", "The values with spin–orbit coupling rest on a further run, with no atom moved. All the others leave it out. In our tests on four compounds of Pb, formation energies lay 0.12 eV per atom below measured enthalpies on average without the coupling, and 0.03 below with it.", "The hull is built from a list of measured and predicted phases of these elements, in the same method. Most of those were relaxed by a learned potential and then loosely by DFT, which in a few left the potential's cell as it was.", "Without spin–orbit coupling, which lowers free atoms of Tl, Pb, Bi and Po, the cohesive energy is too high.", "A label such as Pb1 counts that element's sites, in the structure's order.", "The formation energy is relative to fcc Pb, hcp Cd, α-rhombohedral B and O₂ molecules.", "Our list of phases has no other structure of this formula, so none was compared.", "The gap in r²SCAN is typically 20 to 30% too narrow, by our tests.", "With spin–orbit coupling a gap in r²SCAN is usually too narrow, so it needn't be nearer the real one than the gap without."], "structure": {"cell": {"a": 9.663, "c": 18.884}, "sites": [["Pb", "6c", 0, 0, 0.1901], ["Pb", "18f", 0.0299, 0.2713, 0.5827], ["Cd", "3a", 0, 0, 0], ["B", "18f", 0.0132, 0.6031, 0.5694], ["O", "18f", 0.0018, 0.4025, 0.1317], ["O", "18f", 0.0323, 0.1953, 0.0778], ["O", "18f", 0.0672, 0.5581, 0.4155]], "relaxed_in": "r²SCAN", "before_relaxation": {"source": "a calculated one from the Materials Cloud three-dimensional crystals database, as copied in the data set Massive Atomic Diversity", "space_group": "R-3", "cell": {"a": 9.651, "c": 18.671}, "sites": [["Pb", "6c", 0, 0, 0.1893], ["Pb", "18f", 0.0291, 0.2702, 0.5833], ["Cd", "3a", 0, 0, 0], ["B", "18f", 0.0131, 0.6043, 0.5696], ["O", "18f", 0.0067, 0.407, 0.13], ["O", "18f", 0.0325, 0.1939, 0.0785], ["O", "18f", 0.0687, 0.5577, 0.4156]]}}, "values": {"formation_energy_eV_per_atom": -1.914, "energy_above_hull_meV_per_atom": 1, "cohesive_energy_eV_per_atom": 5.3, "band_gap_eV": 3.32, "gap_is_direct": false, "least_direct_gap_eV": 3.41, "density_g_per_cm3": 6.92, "volume_Å3_per_atom": 15.43, "magnetic_order": "none", "formation_energy_with_spin_orbit_eV_per_atom": -1.842, "band_gap_with_spin_orbit_eV": 3.22, "least_direct_gap_with_spin_orbit_eV": 3.29, "dimensions_of_bonding": 3, "is_polar": false, "nearest_neighbours_Å": {"B–O": 1.38, "Pb–O": 2.27, "Cd–O": 2.29}, "neighbours": {"Pb1": "9 O (3 at 2.52, 3 at 2.75 and 3 at 2.97 Å)", "Pb2": "4 O (3 at 2.27 to 2.36 and 1 at 2.68 Å) [PbO₄, all to one side, with angles of 80 to 163°; 1 more O at 3.08 Å]", "Cd": "6 O at 2.29 Å [CdO₆ octahedron, angles 83 to 97°]", "B": "3 O (2 at 1.38 and 1 at 1.39 Å)", "O1": "1 B at 1.39 Å and 3 Pb (1 at 2.28, 1 at 2.68 and 1 at 2.97 Å)", "O2": "1 B at 1.38 Å, 1 Cd at 2.29 Å and 2 Pb at 2.36 and 2.75 Å", "O3": "1 B at 1.38 Å and 2 Pb at 2.27 and 2.52 Å"}, "shortest_distances_of_other_pairs_Å": {"Pb–B": 3.11, "Pb–Cd": 3.59, "Pb–Pb": 3.99}, "lowest_mixture_of_other_formulas": [{"formula": "Pb8O3(B2O5)(BO3)2", "space_group": "Aea2", "share_of_atoms": 0.46, "formation_energy_eV_per_atom": -1.81, "structure_is_from": "the Materials Project"}, {"formula": "Pb2B2O5", "space_group": "P1", "share_of_atoms": 0.318, "formation_energy_eV_per_atom": -2.056, "structure_is_from": "the Materials Project"}, {"formula": "Pb3Cd3(BO3)4", "space_group": "P6_3/m", "share_of_atoms": 0.222, "formation_energy_eV_per_atom": -1.931, "structure_is_from": "the Materials Project"}], "energy_above_that_mixture_meV_per_atom": 1}, "measured": ["Measured: density 7.159 g/cm³ (X-ray density)."], "notes_on_the_results": {"notes": ["Through its 9 O, Pb1 shares a face with 1 Cd, edges with 6 Pb and 3 B, and corners with 3 B. Through its 4 O, Pb2 shares edges with 2 Pb, and corners with 2 Pb (Pb–O–Pb 107°), 1 Cd and 4 B. Through its 6 O, Cd shares faces with 2 Pb, and corners with 6 Pb and 6 B. Through its 3 O, B shares an edge with 1 Pb, and corners with 5 Pb and 1 Cd.", "No moments survive from a start with parallel spins.", "The band gap is indirect, from the zone-boundary point k = (0, 0, 1.5) to the zone-boundary point k = (0.5, 0, 0.5). The least direct gap lies at a point near k = (0.54, −0.1, 0.45). Here k is in the reciprocal axes of the conventional cell."]}, "run_times": {"relaxation_and_ground_state": ["The learned potential PET-MAD, first guess at the structure, which DFT may not use (33 atoms): 16 s on 4 vCPUs (Intel Xeon).", "r²SCAN single point, 2 runs (33 atoms): 12 s (80 k-points) and 13 s (3×3×3 k-mesh, spin-polarised) on 16 vCPUs (AMD EPYC).", "r²SCAN single point (33 atoms, 3×3×3 k-mesh): 17 s on 4 vCPUs (AMD EPYC).", "r²SCAN relaxation (33 atoms, 3×3×3 k-mesh, 7 steps): 15 s on 16 vCPUs (AMD EPYC).", "r²SCAN single point with band energies, 3 runs (33 atoms, 3×3×3 k-mesh): from 15 s (bands at 45 k-points) to 18 s (bands at 60 k-points) on 16 vCPUs (AMD EPYC), summing to 48 s.", "r²SCAN+SOC single point with band energies, 2 runs (33 atoms, 3×3×3 k-mesh): 28 s (with a search for the band edges over many further k-points) and 30 s (bands at 10 k-points) on 16 vCPUs (AMD EPYC).", "Together these used 41 vCPU-minutes."]}}